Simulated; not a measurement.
{"formula": "CuZnRhO4", "space_group": "Imma", "property": "band gap", "method": {"name": "HSE06, without phonons or spin–orbit coupling", "program": "dft", "known_error": "In our tests on nine magnetic oxides of copper, HSE06's gap was always wider than the measured one, by 1.4 eV on average."}, "notes": ["Coordinates of k are in the reciprocal axes of the conventional cell.", "The remaining notes are on the crystal's structure and ground state.", "r²SCAN binds monovalent Cu in oxides too weakly against divalent Cu and the metal, by about 0.1 eV for each Cu atom in our test against measurement. So it makes Cu₂O unstable against CuO and Cu, though the real one is stable.", "Without a U, r²SCAN can turn an insulating oxide or halide with moments into a metal.", "r²SCAN can give a metal moments that are too large, or that the real one lacks, and can choose the wrong order."], "caution": "Some of these results are doubtful; see the notes after them.", "values": {"band_gap_eV": 0.05, "gap_type": "direct", "valence_top_at": "zone-boundary point k = (0, 0, 1)", "conduction_bottom_at": "zone-boundary point k = (0, 0, 1)", "least_direct_gap_eV": 0.05}, "structure": {"cell": {"a": 5.875, "b": 6.013, "c": 8.392}, "sites": [["Cu", "4c", 0.25, 0.25, 0.25], ["Zn", "4e", 0, 0.25, 0.6315], ["Rh", "4a", 0, 0, 0], ["O", "8h", 0, 0.0227, 0.2402], ["O", "8i", 0.2299, 0.25, 1.0096]], "relaxed_in": "r²SCAN", "starting_structure": "a calculated one from the Alexandria database"}, "ground_state": {"method": "r²SCAN", "program": "dft", "energy_above_hull_meV_per_atom": 30, "band_gap_eV": 0.0, "magnetic_order": "ferromagnetic", "kind_of_order_is_decided_in_this_method": false}, "notes_on_the_results": {"notes": ["Both edges belong to the minority spin.", "HSE06 can hold up moments and open a false gap in a compound of a 4d or 5d metal that is really a metal, as many ruthenates and molybdates are.", "The remaining notes are on the crystal's structure and ground state.", "The magnetic order is undecided, since the lowest states are too close to rank with confidence."]}, "run_times": {"this_property": ["HSE06 single point with band energies, 3 runs (14 atoms, 5×5×5 k-mesh, spin-polarised): from 79 s (bands at 4 k-points) to 2.4 min (bands at 12 k-points) on 16 vCPUs (AMD EPYC), summing to 5.0 min.", "PBEsol+U single point, 6 runs (14 atoms, 16 k-points, spin-polarised): 8 to 11 s each on 4 vCPUs (AMD EPYC), summing to 54 s.", "PBEsol+U search for the lowest filling of the orbitals (14 atoms, 16 k-points, spin-polarised, light settings): 10 s on 4 vCPUs (AMD EPYC).", "HSE06 single point with band energies (14 atoms, 5×5×5 k-mesh, bands at 12 k-points, spin-polarised): 8.6 min on 16 vCPUs (AMD EPYC).", "Together these used 3.7 vCPU-hours."]}}